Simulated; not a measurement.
{"fragment": "CHC(CF3)O", "formula": "C3HOF3", "face": "Ir(211)", "about": "Part of a network of reactions for the thermal atomic layer deposition of Ir on itself. The slab was cut from the crystal at rev-vdW-DF2's lattice (a = 3.859 Å), and is 8.5 Å thick, with its lowest 50% of atoms held. It has (111) terraces three atoms wide, between (100) steps. In rev-vdW-DF2's tests of this slab with Cl, CO and an adatom, a finer k-mesh than the energies' moved an energy of adsorption by up to 0.008 eV (0.4%), a wider cell (where the site was the same) by 0.009 eV (0.5%), and more held layers by 0.02 eV (1.2%), where the percentages are of those energies' mean size.", "method": "Plane-wave PAW DFT. rev-vdW-DF2 made the structures and vibrations, from starts that learned potentials proposed, and r²SCAN+rVV10, optB88-vdW and RPBE are single points on those structures. optB88-vdW is close kin to rev-vdW-DF2, so their agreement shows little, and RPBE has no dispersion, so it binds large fragments too weakly. A star marks what is adsorbed. Each fragment is alone in its cell on a clean face, where a film that grows is crowded and rough. Energies are electronic, with no zero-point energy unless they say so. The slab is Ir72, with its lowest 36 atoms held, in a cell of 1.09 nm² by 27.5 Å, with a dipole correction. Its k-mesh is 2×2 shifted for structures and 3×3 shifted for energies, which are extrapolated from a Gaussian smearing of 0.2 eV. Each energy had a search for lower electronic states. rev-vdW-DF2's also tested for a magnet, and the other methods have spin only where it found one. Free molecules and solids were relaxed in rev-vdW-DF2 too, in cells and meshes of their own, and each method has one cutoff for them and the slab. Atoms count as bonded within 1.22 times the sum of their covalent radii plus 0.1 Å, and hollows of different stacking aren't told apart. Wavenumbers are with the slab held still, so by the reduced mass the stretch of a bond to one of its atoms is too low, by up to about half where that atom is much the lighter.", "search": "The learned potential PET-MAD relaxed 112 starts, which were made by docking it at random sites. It then tried 96 changes to the lowest. Another learned potential relaxed 144 more starts. DFT relaxed 5 of the proposed structures.", "known_errors": ["Against 9 binding energies of H, O and small molecules on Ru, Rh and Ir, derived from measurements, the mean absolute error was 0.33 eV (29% of the mean size) in rev-vdW-DF2, 0.49 (43%) in r²SCAN+rVV10, 0.33 (29%) in optB88-vdW and 0.29 (25%) in RPBE. In rev-vdW-DF2, all of them were too strong. RPBE's error is mostly that of NH₃ and two alkanes, which it binds too weakly or not at all. In rev-vdW-DF2, 7 differences between them of over 0.2 eV (0.61 on average) were 25% off, and 100% had the right sign. So rev-vdW-DF2 missed our pass mark (0.2 eV and 25%, with differences under 50% off and 85% right in sign). Trends between faces are barely tested. No measured case had a halogen, a precursor or a large ligand, or was on Mo or a compound.", "A random 75 early fragments were searched again, about three times as hard and from another seed. In rev-vdW-DF2 that found a state over 0.1 eV lower (3% of a mean formation energy) in 6 of them, by at most 0.8 eV. The larger ones among them had had about 50 to 65 starts on PET-MAD, where later ones have 112."], "first_starts_that_became_something_else_on_PET-MAD": {"CHC(CF)O* + 2 F*": 1, "CHCCF3* + O*": 1, "CHC(CF2)O* + F*": 1, "CC(CF2)O* + F* + H*": 1}, "formation_energy_eV": {"reaction": "3 CH4(g) + H2O(g) + 3 HF(g) → CHC(CF3)O* + 8 H2(g)", "rev-vdW-DF2": 4.09, "r²SCAN+rVV10": 4.3, "optB88-vdW": 3.96, "RPBE": 5.62, "range": "1.66 eV, 37% of their mean size (0.34 eV without RPBE)", "signs": "agree"}, "in_rev-vdW-DF2": {"bonded": "C to 2 Ir; O to 1 Ir", "bonds_to_the_slab_Å": {"C1–Ir(s)": [2.1, 2.1], "O4–Ir(s)": [2.11]}, "own_bonds_Å": {"C1–H2": 1.1, "C1–C3": 1.43, "C3–O4": 1.27, "C3–C5": 1.54, "C5–F6": 1.35, "C5–F7": 1.34, "C5–F8": 1.35}, "bader_charge_e": -0.51, "bader_charges_e": {"C1": -0.28, "H2": 0.07, "C3": 0.8, "O4": -1.02, "C5": 1.78, "F6": -0.62, "F7": -0.62, "F8": -0.62}, "work_function_eV": {"clean": 5.53, "with_it": 5.66}, "d_band_centre_of_the_bonded_atoms_when_clean_eV": -2.03, "largest_move_of_a_slab_atom_Å": 0.07, "wavenumbers_cm-1": "13 20 57 159 170 173 258 336 352 469 490 539 609 689 690 797 800 1048 1076 1133 1155 1304 1439 3000", "poses_and_their_eV_above_it_on_the_structures_mesh": [["C to 2 Ir; O to 1 Ir", 0.0], ["C to 1 Ir; O to 1 Ir", 0.12]], "structure_Å": "C1 0.00 0.00 1.64; H2 0.50 0.61 2.40; C3 -0.85 -1.04 2.13; O4 -1.51 -1.85 1.41; C5 -1.00 -1.24 3.65; F6 -1.45 -0.10 4.22; F7 -1.85 -2.23 3.95; F8 0.21 -1.52 4.20; Ir(s) -0.92 1.05 0.06; Ir(s) 1.21 -0.69 0.06; Ir(s) -1.25 -1.53 -0.66"}, "run_times": ["a search for a fragment's poses with the learned potential PET-MAD (80 atoms): 765 s on 16 vCPUs (Intel Xeon).", "relaxations with a learned potential, and not DFT (80 atoms): 31 s on one shared H100.", "rev-vdW-DF2 relaxation of a slab, 6 runs (72 to 80 atoms): 37 to 785 s each on 16 vCPUs (AMD EPYC, Intel Xeon).", "rev-vdW-DF2 single point on a slab, with a search for lower electronic states, 3 runs (72 to 80 atoms): 43 to 546 s each on 16 vCPUs (AMD EPYC).", "r²SCAN+rVV10 single point on a slab, with a search for lower electronic states, 2 runs (72 to 80 atoms): 236 to 302 s each on 16 vCPUs (AMD EPYC).", "optB88-vdW single point on a slab, with a search for lower electronic states, 2 runs (72 to 80 atoms): 76 to 218 s each on 16 vCPUs (AMD EPYC, Intel Xeon).", "RPBE single point on a slab, with a search for lower electronic states, 2 runs (72 to 80 atoms): 53 to 114 s each on 16 vCPUs (AMD EPYC, Intel Xeon).", "rev-vdW-DF2 force constants of an adsorbate by finite differences in the DFT code, 2 runs (80 atoms): 528 to 934 s each on 16 vCPUs (AMD EPYC, Intel Xeon)."]}